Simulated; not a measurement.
{"formula": "Ni3Ge", "space_group": "Fm-3m", "property": "Bader charges", "method": {"name": "r²SCAN, with Bader's analysis of the density", "program": "our DFT code", "known_error": "In our tests on over 100 crystals, our DFT code's and VASP's mean charges of an element differed by 0.01 e in the median, and by about 0.3 e at most, in perchlorates, where our DFT code's match a calculation with all the electrons."}, "notes": ["Sites are numbered by element in the order of the structure's list, and are given only where an element's atoms differ by 0.05 e or more.", "A Bader charge is not an oxidation state: in a salt it's usually smaller, and in an alloy it also counts how the atoms share the space.", "Our own script averages the atoms' charges, and gives any maximum of the density on a bond between two like atoms of a non-metal or metalloid to those atoms.", "Electrons between the atoms, as in an electride, count as an atom's unless the density has a maximum there."], "structure": {"cell": {"a": 5.617}, "sites": [["Ni", "4a", 0, 0, 0], ["Ni", "8c", 0.25, 0.25, 0.25], ["Ge", "4b", 0.5, 0.5, 0.5]], "relaxed_in": "r²SCAN", "starting_structure": "a calculated one from the Open Quantum Materials Database"}, "values": {"mean_charges_e": {"Ni": -0.05, "Ge": 0.16}, "charges_of_unlike_sites_e": {"Ni1": 0.01, "Ni2": -0.08}, "mean_basin_volumes_Å3": {"Ni": 10.6, "Ge": 12.6}}, "ground_state": {"method": "r²SCAN", "program": "our DFT code", "energy_above_hull_meV_per_atom": 77, "magnetic_order": "none"}, "notes_on_the_results": {"notes": ["The remaining notes are on the crystal's structure and ground state.", "The crystal lies 77 meV per atom above another structure of this formula, one from the Materials Project in space group Pm-3m."]}, "run_times": {"this_property": ["Our DFT code, r²SCAN single point with Bader charges (4 atoms, 17×17×17 k-mesh): 8 s on 4 vCPUs (Intel Xeon)."]}}